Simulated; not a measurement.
{"formula": "ScPdZn3", "space_group": "Pm-3m", "property": "plasma frequency and Fermi velocity", "method": {"name": "r²SCAN", "program": "The DFT code and BoltzTraP2 26.3.1", "known_error": "In our tests on 28 metals, its plasma frequencies missed the measured ones by 13% in the median and were mostly too high, most of all in the magnets Fe and FeSn, at 1.7 and 2.6 times the measured."}, "notes": ["BoltzTraP2 interpolated the bands from 1496 irreducible k-points. The sums over the Fermi surface are at 300 K, without spin–orbit coupling. The plasma frequency is Drude's, unscreened. All electrons are taken to have one mean free path λ, which isn't calculated. Correlations that make electrons heavier are left out."], "structure": {"cell": {"a": 6.223}, "sites": [["Sc", "3c", 0, 0.5, 0.5], ["Pd", "3d", 0.5, 0, 0], ["Zn", "1b", 0.5, 0.5, 0.5], ["Zn", "8g", 0.218, 0.218, 0.218]], "relaxed_in": "r²SCAN", "starting_structure": "a calculated one from the Alexandria database"}, "values": {"plasma_frequency_eV": 3.0, "rms_fermi_velocity_1e5_m_per_s": 3.25, "resistivity_times_mean_free_path_1e-16_ohm_m2": 19.5}, "ground_state": {"method": "r²SCAN", "program": "dft", "energy_above_hull_meV_per_atom": 8, "magnetic_order": "none"}, "notes_on_the_results": {"notes": ["On their own k-mesh, these sums have 0.52 states per eV and atom at the Fermi level."]}, "run_times": {"this_property": ["r²SCAN single point with band energies, 2 runs (15 atoms, 256 k-points): 20 s (bands at 28 k-points) and 23 s (bands at 44 k-points) on 4 vCPUs (AMD EPYC).", "r²SCAN single point with band energies, 10 runs (15 atoms, 256 k-points): from 14 s (bands at 110 k-points) to 40 s (bands at 748 k-points) on 16 vCPUs (AMD EPYC), summing to 5.0 min.", "BoltzTraP2, band interpolation and Boltzmann transport, 6 runs (15 atoms, 8 bands): from 3 s (28 irreducible k-points) to 32 s (1,496 irreducible k-points) on 4 vCPUs (AMD EPYC), summing to 55 s.", "Together these used 87 vCPU-minutes."]}}